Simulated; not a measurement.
{"formula": "Ni2RhPt3", "space_group": "Cmmm", "property": "relaxed structure and formation energy", "method": {"name": "r²SCAN", "program": "dft", "known_error": "On magnetic metals in our tests, it missed measured formation enthalpies by 0.08 eV per atom and volumes by 2% on average. Its competing phases and elements may have used any of our builds. Put on one zero, their energies agreed within 0.13 meV per atom in nine of ten, but about one magnetic run in fifty ended in another state."}, "notes": ["A learned potential took the relaxation's first steps, and DFT finished it. No distortion of lower symmetry was looked for, except any that an order of spins or orbitals brings, so the crystal may be unstable against one.", "The values with spin–orbit coupling rest on a further run, with no atom moved and the spins started along c. All the others leave it out.", "The hull is built from a list of measured and predicted phases of these elements, in the same method. Most of those were relaxed by a learned potential and then loosely by DFT, which in a few left the potential's cell as it was.", "In our tests the cohesive energies of 22 transition metals missed by 0.4 eV per atom on average, and a compound carries its elements' errors in proportion.", "The states at the Fermi level are averaged over about 0.1 eV.", "A label such as Ni1 counts that element's sites, in the structure's order.", "The formation energy is relative to ferromagnetic fcc Ni, fcc Rh and fcc Pt.", "Our list of phases has no other structure of this formula, so none was compared.", "The magnetic orders were compared without spin–orbit coupling, which is strong on Rh, and can change which is lowest.", "r²SCAN can give a metal moments that are too large, or that the real one lacks, and can choose the wrong order."], "values": {"formation_energy_eV_per_atom": -0.089, "energy_above_hull_meV_per_atom": 17, "cohesive_energy_eV_per_atom": 5.39, "band_gap_eV": 0.0, "states_at_fermi_level_per_eV_per_atom": 1.04, "unenhanced_sommerfeld_coefficient_mJ_per_K2_per_mol_of_atoms": 2.45, "density_g_per_cm3": 16.3, "volume_Å3_per_atom": 13.68, "magnetic_order": "ferromagnetic", "kind_of_order_is_decided_in_this_method": true, "net_moment_μB_per_formula_unit": 4.06, "formation_energy_with_spin_orbit_eV_per_atom": -0.085, "band_gap_with_spin_orbit_eV": 0.0, "states_at_fermi_level_with_spin_orbit_per_eV_per_atom": 1.08, "dimensions_of_bonding": 3, "is_polar": false, "nearest_neighbours_Å": {"Ni–Pt": 2.61, "Ni–Rh": 2.71}, "neighbours": {"Ni1": "8 Pt (4 at 2.61 and 4 at 2.62 Å) and 4 Ni at 2.72 Å [cuboctahedron]", "Ni2": "4 Rh at 2.71 Å and 8 Pt at 2.72 Å [cuboctahedron]", "Ni3": "8 Pt (6 at 2.62 and 2 at 2.63 Å) and 4 Ni (2 at 2.70 and 2 at 2.72 Å) [cuboctahedron]", "Rh": "2 Ni at 2.71 Å, 2 Rh at 2.71 Å and 8 Pt (2 at 2.72, 4 at 2.73 and 2 at 2.74 Å) [cuboctahedron]", "Pt1": "6 Ni (2 at 2.62, 2 at 2.63 and 2 at 2.72 Å), 4 Pt at 2.70 Å and 2 Rh at 2.72 Å [cuboctahedron]", "Pt2": "5 Ni (1 at 2.61, 3 at 2.62 and 1 at 2.72 Å), 4 Pt (2 at 2.70 and 2 at 2.73 Å) and 3 Rh (2 at 2.73 and 1 at 2.74 Å) [cuboctahedron]"}, "lowest_mixture_of_other_formulas": [{"formula": "NiPt2", "space_group": "I4/mmm", "share_of_atoms": 0.5, "formation_energy_eV_per_atom": -0.125, "structure_is_from": "Alexandria"}, {"formula": "NiPt", "space_group": "P4/mmm", "share_of_atoms": 0.333, "formation_energy_eV_per_atom": -0.132, "structure_is_from": "the Materials Project"}, {"formula": "Rh", "share_of_atoms": 0.167}], "energy_above_that_mixture_meV_per_atom": 17}, "structure": {"cell": {"a": 3.836, "b": 11.504, "c": 7.44}, "sites": [["Ni", "2a", 0, 0, 0], ["Ni", "2d", 0, 0, 0.5], ["Ni", "4i", 0, 0.3323, 0], ["Rh", "4j", 0, 0.3335, 0.5], ["Pt", "4l", 0, 0.5, 0.2408], ["Pt", "8n", 0, 0.1655, 0.2394]], "relaxed_in": "r²SCAN", "before_relaxation": {"source": "a calculated one from the Alexandria database", "space_group": "Cmmm", "cell": {"a": 3.86, "b": 11.588, "c": 7.5}, "sites": [["Ni", "2a", 0, 0, 0], ["Ni", "2d", 0, 0, 0.5], ["Ni", "4i", 0, 0.3329, 0], ["Rh", "4j", 0, 0.3357, 0.5], ["Pt", "4l", 0, 0.5, 0.2406], ["Pt", "8n", 0, 0.1657, 0.2415]]}}, "run_times": {"relaxation_and_ground_state": ["The learned potential PET-OMat, first guess at the structure, which DFT may not use (12 atoms): 8 s on 4 vCPUs (AMD EPYC).", "r²SCAN single point, 2 runs (12 atoms): 19 s (300 k-points, light settings) and 27 s (48 k-points, spin-polarised) on 4 vCPUs (Intel Xeon).", "r²SCAN single point, 55 runs (spin-polarised): from 7 s (12 atoms, 300 k-points, light settings) to 2.1 min (24 atoms, 300 k-points) on 16 vCPUs, summing to 19 min.", "r²SCAN relaxation, 3 runs (spin-polarised, 4 steps): from 25 s (12 atoms, 240 k-points) to 2.0 min (24 atoms, 180 k-points) on 16 vCPUs (Intel Xeon), summing to 3.1 min.", "r²SCAN single point with band energies (12 atoms, 600 k-points, bands at 204 k-points, spin-polarised): 41 s on 16 vCPUs (Intel Xeon).", "r²SCAN single point with density of states (12 atoms, 108 k-points, 864-point k-mesh for the density of states, spin-polarised): 29 s on 16 vCPUs (Intel Xeon).", "r²SCAN+SOC single point with density of states (12 atoms, 108 k-points, 864-point k-mesh for the density of states): 70 s on 16 vCPUs (Intel Xeon).", "Together these used 6.7 vCPU-hours."]}}